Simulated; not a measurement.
{"formula": "Ag2GaAlSe4", "space_group": "I-4", "property": "point defect", "of": {"defect": "F on Se's site"}, "method": {"name": "HSE06 supercell at one k-point, with the atoms held where r²SCAN+rVV10 left them after a search in PBEsol, and corrected for its size", "program": "VASP 6.6.1, with our DFT code for the band gap and the permittivities, and pydefect 0.10.1 for the correction", "known_error": "Twenty donors' levels were 0.13 eV from measured ones on average, but the eight deeper than 0.1 eV were 0.3 off and the worst 1.2."}, "notes": ["Charges from +1 to −1 were calculated, in a supercell of 48 atoms whose images lie 10.9 Å apart. There, at one mean-value k-point, away from Γ, VASP relaxed eleven defect structures with PBEsol, and then, with r²SCAN+rVV10, the best at each charge that the defect held. A relaxation stops, often at its first step in the second functional, once it is predicted to gain under 4 meV more in the first or 8 meV in the second, and that gain is counted. One that runs out of steps may have up to 50 meV left. The size correction (after Kumagai and Oba) uses a static permittivity of 9.2 to 9.4 by axis.", "Only the nearest neighbours are listed, so longer bonds may be left out.", "The remaining notes are on the crystal's structure and ground state.", "r²SCAN+rVV10 puts Cu's and Ag's filled d levels too high, so such a compound's gap is typically 0.6 to 1.1 eV too narrow, and can close."], "values": {"host_band_gap_eV": 1.88, "stable_charges": [1, -1], "transition_levels": [{"charges": "+1/-1", "above_valence_band_eV": 1.33, "below_conduction_band_eV": 0.55}]}, "structure": {"cell": {"a": 5.985, "c": 10.886}, "sites": [["Ag", "2a", 0, 0, 0], ["Ag", "2c", 0, 0.5, 0.25], ["Ga", "2b", 0, 0, 0.5], ["Al", "2d", 0, 0.5, 0.75], ["Se", "8g", 0.2163, 0.2509, 0.6259]], "relaxed_in": "r²SCAN+rVV10", "starting_structure": "a calculated one from the Open Quantum Materials Database"}, "ground_state": {"method": "r²SCAN+rVV10", "program": "our DFT code", "energy_above_hull_meV_per_atom": 1, "magnetic_order": "none"}, "notes_on_the_results": {"notes": ["VASP then ran HSE06 on four of the defect's structures and on the perfect cell, with the atoms held. Those are the states that were stable in r²SCAN or might become so, and the hybrid hasn't tested any other charge. The valence-band top is the perfect cell's highest level, moved by r²SCAN's step from its k-point to the true top, and the gap of 1.9 eV is HSE06's by our DFT code.", "As the Fermi level rises through the gap, the defect's charge goes from +1 to −1. (+1/−1) lies 1.33 eV above the valence-band top and 0.55 eV below the conduction-band bottom. It takes more than one electron at once (negative U), and there the charge 0 lies 0.21 eV higher.", "Counting from the valence-band top, the study from r²SCAN+rVV10's energies, in the same gap, has (+1/−1) at 1.09 eV.", "At a charge of +1, it has 1 Al at 1.76 Å and 1 Ga at 2.19 Å, where Se had 1 Al at 2.39 Å, 1 Ga at 2.41 Å and 2 Ag at 2.64 Å (of which 2 Ag are now 3.97 to 4.01 Å away), and lies 0.9 Å off the site, and 2 Ag atoms have moved 0.7 Å away from the defect's site. At a charge of −1, it has 1 Al at 1.68 Å and 2 Ag at 2.53 to 2.76 Å, where Se had 1 Al at 2.39 Å, 1 Ga at 2.41 Å and 2 Ag at 2.64 Å (of which 1 Ga is now 2.85 Å away), and lies 1.1 Å off the site, and one Ga atom has moved 0.8 Å towards the defect's site."]}, "run_times": {"this_property": ["Our DFT code, r²SCAN single point, 2 runs (8 atoms): 8 s (4×4×4 k-mesh) and 15 s (200 k-points) on 4 vCPUs (AMD EPYC).", "Our DFT code, r²SCAN single point with band energies, 3 runs (8 atoms): from 9 s (4×4×4 k-mesh, bands at 3 k-points) to 21 s (4×4×4 k-mesh, bands at 62 k-points) on 4 vCPUs (AMD EPYC), summing to 40 s.", "Our DFT code, HSE06 single point with band energies (8 atoms, 75 k-points, bands at 2 k-points): 57 s on 16 vCPUs (AMD EPYC).", "Our DFT code, r²SCAN DFPT Γ-point phonons, permittivity and Born charges with their ground state (8 atoms, 128 k-points, further k-points of its own for the field's response): 78 s on 16 vCPUs (AMD EPYC).", "pydefect, finite-size charge corrections, 15 runs: 2 s each on 4 vCPUs, summing to 30 s.", "Its runs, timed or not, include those on the perfect crystal, and the semilocal search for the defect's structures."]}}